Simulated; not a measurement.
{"film": "amorphous In–Sb oxide (In:Sb = 5:1)", "defect": "an oxygen vacancy", "series": "Oxygen vacancies in amorphous In–Sb oxide (In:Sb = 5:1), from site to site", "method": "Plane-wave PAW DFT in our DFT code, at the one k-point (¼, ¼, ¼) and at the film's own fixed lattice. r²SCAN found the structures, with the middle of a smooth cutoff at 330 eV in the searches and then at 540 eV. HSE06, DD-PBE0 and HISS are single points at those structures, at 510 eV. DD-PBE0 has 1/ε∞ = 0.25 of exact exchange, by the film's calculated ε∞, and HISS is a double range-separated hybrid. An even number of electrons was relaxed without spin, and then tested for a lower magnetic state in r²SCAN, but in the hybrids only at saddles with a narrow gap. \"HSE06, relaxed\" is no single point, but has each structure converged again in HSE06. At each charge DFT relaxed starting structures about the site, and for a full shell that stayed there a learned potential proposed more. The lowest form at the site was taken, which needn't be the lowest in the cell. Where hops were searched, it then settled, step by step, into any lower minimum that it reaches with its electrons kept, either over less than 0.2 eV or, if that minimum is no hop away, by a way no higher than its lowest hop. Values are for the settled form unless they say otherwise. A vacancy lies at that O site of the perfect film which is left over when all O are matched to those by the least movement, so it can move while trapped electrons stay on some of the same metals. An ionised one often settles at another site, and its main level then includes that move. Annealing, which wasn't done, would let an ionised one find lower sites and the glass close up further about it, and so raise its levels. Where no other start held two electrons, some moved metals or an O by 1 to 3 Å to make room for them, and how fast such a form arises is unknown. A hop moves an O or H by over 1.5 Å to another site, or changes what an H is bonded to. It keeps any trapped electrons at every minimum and saddle on its way, and in r²SCAN has a barrier back of at least 0.15 eV. Its barrier is r²SCAN's highest saddle over the start, with no zero-point energy or correction for images. Where it has several, those within 0.1 eV of that one were tested too, and some lower ones, as where its prefactor is large. Its rate adds the waiting time over any of them that lengthens the wait by a quarter or more in some method. An untested one may still be the slowest. A rate is along that one way, and counts no time in any minimum but the start. A hop's end may fall further. A single hop may be undone, so these aren't the activation energies of diffusion. Climbing-image nudged elastic bands (NEBs) ran towards the likeliest neighbouring minima. A saddle was sought at each hump, and any that converged was relaxed down both sides, until saddles, or NEBs with no hump, joined the two ends, or a few rounds had run. The lowest hops found are given, with each sort of end in turn. Rates are from harmonic transition-state theory with quantum modes and no thermal expansion, times Skodje and Truhlar's tunnelling factor for a parabolic barrier. A prefactor is one saddle's rate divided by exp(−barrier/kT), so it includes the zero-point energy, which the barrier leaves out. Every method's rate has r²SCAN's prefactor, in which any other mode within 15 cm⁻¹ of zero counts as 15. The modes are the whole cell's, at the lower cutoff. Structures and charges are r²SCAN's. A metal counts as bonded to O and to H within 2.65 and 2.45 Å for In and 2.55 and 2.25 Å for Sb. A bond to O is broken or made if it passes that by 0.15 Å on both sides. Coordinates are in Å from the O, the vacant site, the H or the middle of two H.", "film's_making": "The film is modelled by 6 cubic and periodic cells of 160 atoms, with no surface and no hydrogen of their own. They're fully oxidised (In at +3, Sb at +5), so no cation dopes them, and they have no carriers. A learned potential cooled each from a melt, at 30 K/ps from 1,900 to 700 K, at no pressure. Its cations began mixed at random, and cells so small can't show whether they would separate. 4 more of this film's cells were dropped for an O–O bond. r²SCAN relaxed the cells to zero pressure, though a cube keeps a shear stress, mostly of 1 to 2 GPa, and aged them: it put a vacancy (neutral, and +2) or a proton at each O, or a hydride beside each metal atom, relaxed, undid that and relaxed again, and kept forms that were over 0.04 eV lower with no O–O or metal–metal bond. A wider search can still find lower ones. A sputtered or ALD film isn't made so, and its structure may differ.", "known_errors": "A random sample of defects was repeated, across some tens of amorphous oxides of In or Sn with various other cations. At the same structures, 55 r²SCAN barriers differed in VASP by 0.04 eV (root mean square; 5% of their mean). Against the RPA at the same structures, 227 barriers differed by 14% of their mean in r²SCAN, 8% in HSE06, 7% in DD-PBE0 and 18% in HISS (root mean squares). On average r²SCAN's were 7% lower, and HISS's 7% higher. The following tests are of the same methods in amorphous In–Ga–Zn oxides, and not in this film. At 34 sites r²SCAN's search was repeated with twice the effort and another seed. Of their 50 lowest barriers, 37 stayed within 0.05 eV. The rest moved by a median of 24%, and three several-fold, mostly as the defect began in another form. At the full cutoff and with opposite finite differences, 12 hops' r²SCAN prefactors moved by 0.08 of a decade (root mean square; 20%), but the harmonic approximation itself wasn't tested. Converged again in cells eight times as large, in r²SCAN at the lower cutoff, 61 barriers moved by 0.10 eV (root mean square; 12% of their mean), and most where the defect rearranges the film widely. Nine more had saddles whose filled level lay over r²SCAN's conduction edge or within 0.3 eV of it, and at least four of those ionised. Even with their electrons kept at the defect, the nine fell by 25% on average (17% in HSE06 at those structures), and two by over 75%. ", "lab_check": "Nothing that this method gives for defects in this film has been checked against measurements. Against six measured amorphous oxides with Sn or Mg, HSE06's gaps were on average 31% too narrow, and HISS's and DD-PBE0's 12 and 15% off (root mean squares). What follows is of the same method in oxides of In, Ga and Zn alone. We found no measured barrier or rate that is known to be this defect's, so these values are unchecked. Models of films' anneals and transistors' drift that were built on like calculations have missed their tests against measurements.", "cell": {"atoms": "In50 Sb10 O100", "side_Å": 12.76, "film's_density_g/cm³": 6.74}, "site": "cell 4, site 91 (In2Sb2), an O that was chosen at random, apart from its cell's others, but its defect then led to a lower form of the cell, in which it needn't be a typical one", "charges": [{"charge": "+2", "start": {"vacant_O_site_in_the_perfect_film,_which_isn't_the_chosen_one": {"its_metals_(and_how_many_O_each_has)": "Sb at 1.98 Å (6 O), In at 2.05 Å (5 O), In at 2.21 Å (6 O)", "Bader_charge_e": -1.29, "electron's_potential_energy_over_the_mean_at_O_eV": 0.22}}, "search": "20 relaxations at neighbouring places, 44 NEBs and 46 saddles", "hops": [{"hop": "the vacancy moves", "saddles_on_the_way": 2, "film's_change": {"furthest_move": "O by 2.57 Å", "move_over_0.5_Å": "9 O and 4 In", "bonds_broken": "7 In–O and 1 Sb–O", "bonds_made": "12 In–O and 1 Sb–O"}, "saddle": {"its_unstable_mode_moves_most": "O", "moving_O's_metals": "Sb at 1.98 Å (6 O), In at 2.13 Å (5 O), Sb at 2.52 Å (6 O)", "atoms_within_3.5_Å_of_the_moving_O_xyz": "O 0.00 0.00 0.00; Sb 1.01 -1.59 0.61; In -1.94 0.88 0.04; Sb -0.60 -1.12 -2.18; O 1.06 -1.84 -1.42; O -2.16 -0.94 -1.02; O 2.61 -0.54 0.56; O -0.76 2.64 -0.18; O -0.63 -2.68 0.84; O -1.15 0.58 -2.97; In 0.54 2.67 -1.78; O 0.99 -1.73 2.60; O 1.99 2.73 0.77; O -2.84 0.72 1.90", "imaginary_wavenumber_cm⁻¹": 140}, "end": {"metals_about_the_emptied_site": "In3Sb"}, "end_over_the_start_eV": {"r²SCAN": 0.16, "HSE06": 0.06, "DD-PBE0": 0.07, "HISS": -0.06, "HSE06, relaxed": 0.1}, "barrier_eV": {"r²SCAN": 1.05, "HSE06": 1.0, "DD-PBE0": 1.0, "HISS": 1.04, "HSE06, relaxed": 0.99}, "barrier's_range_across_methods": {"eV": 0.07, "percent_of_their_mean": 7}, "zero-point_change_eV": 0.02, "other_saddles_that_slow_it": [{"over_r²SCAN's_highest_eV": {"r²SCAN": -0.04, "HSE06": 0.03, "DD-PBE0": 0.04, "HISS": 0.12}, "imaginary_wavenumber_cm⁻¹": 112, "zero-point_change_eV": 0.0, "prefactor_THz": {"100 °C": 6.5, "250 °C": 6.4, "400 °C": 6.4}}], "rates": {"100 °C": {"prefactor_THz": 2.6, "log10_of_the_rate_per_second": {"r²SCAN": -1.9, "HSE06": -1.4, "DD-PBE0": -1.5, "HISS": -3.0, "HSE06, relaxed": -1.2}, "range_in_decades": 1.7}, "250 °C": {"prefactor_THz": 2.8, "log10_of_the_rate_per_second": {"r²SCAN": 2.2, "HSE06": 2.5, "DD-PBE0": 2.5, "HISS": 1.5, "HSE06, relaxed": 2.7}, "range_in_decades": 1.1}, "400 °C": {"prefactor_THz": 2.9, "log10_of_the_rate_per_second": {"r²SCAN": 4.5, "HSE06": 4.7, "DD-PBE0": 4.7, "HISS": 4.0, "HSE06, relaxed": 4.8}, "range_in_decades": 0.8}}, "notes": ["Its rates count the other saddle given too, while the barrier and the prefactor beside them are those of r²SCAN's highest alone. A height over it is from single points at both saddles, as the search left them, with spin tested only at a narrow gap. Relaxed HSE06 takes HSE06's."]}, {"hop": "the vacancy moves", "saddles_on_the_way": 2, "film's_change": {"furthest_move": "O by 2.35 Å", "move_over_0.5_Å": "12 O and 7 In", "bonds_broken": "10 In–O and 1 Sb–O", "bonds_made": "13 In–O and 1 Sb–O"}, "saddle": {"its_unstable_mode_moves_most": "O", "moving_O's_metals": "Sb at 1.88 Å (6 O), In at 2.03 Å (5 O)", "atoms_within_3.5_Å_of_the_moving_O_xyz": "O 0.00 0.00 0.00; Sb -0.63 1.73 0.39; In 0.80 -1.24 -1.39; O -0.43 1.17 2.33; O -2.46 0.78 0.67; O -1.31 -1.84 -1.55; O 1.16 2.48 0.34; O 2.61 -0.88 -0.34; O -0.68 2.29 -1.60; O 0.06 -1.70 2.35; In 2.72 1.02 0.56; In -1.79 -0.58 2.43; In -2.89 -0.91 -0.59; In 2.05 -2.32 1.30; O 0.52 -0.52 -3.30; O 1.38 -3.13 -0.63", "imaginary_wavenumber_cm⁻¹": 90}, "end": {"metals_about_the_emptied_site": "In3"}, "end_over_the_start_eV": {"r²SCAN": -0.26, "HSE06": -0.34, "DD-PBE0": -0.34, "HISS": -0.41, "HSE06, relaxed": -0.33}, "barrier_eV": {"r²SCAN": 1.09, "HSE06": 1.04, "DD-PBE0": 1.04, "HISS": 1.03, "HSE06, relaxed": 1.04}, "barrier's_range_across_methods": {"eV": 0.06, "percent_of_their_mean": 6}, "zero-point_change_eV": 0.02, "rates": {"100 °C": {"prefactor_THz": 1.4, "log10_of_the_rate_per_second": {"r²SCAN": -2.6, "HSE06": -1.8, "DD-PBE0": -1.9, "HISS": -1.8, "HSE06, relaxed": -1.9}, "range_in_decades": 0.8}, "250 °C": {"prefactor_THz": 1.6, "log10_of_the_rate_per_second": {"r²SCAN": 1.7, "HSE06": 2.2, "DD-PBE0": 2.2, "HISS": 2.2, "HSE06, relaxed": 2.2}, "range_in_decades": 0.6}, "400 °C": {"prefactor_THz": 1.7, "log10_of_the_rate_per_second": {"r²SCAN": 4.0, "HSE06": 4.5, "DD-PBE0": 4.4, "HISS": 4.5, "HSE06, relaxed": 4.4}, "range_in_decades": 0.4}}}, {"hop": "the vacancy moves", "saddles_on_the_way": 2, "film's_change": {"furthest_move": "O by 2.32 Å", "move_over_0.5_Å": "6 O and 2 In", "bonds_broken": "8 In–O", "bonds_made": "10 In–O and 1 Sb–O"}, "saddle": {"its_unstable_mode_moves_most": "O", "moving_O's_metals": "In at 1.96 Å (4 O), In at 1.99 Å (5 O)", "atoms_within_3.5_Å_of_the_moving_O_xyz": "O 0.00 0.00 0.00; In 0.58 1.32 -1.32; In -1.82 -0.29 0.75; O -0.18 -1.60 2.15; O 2.11 1.31 1.55; O -1.97 -2.19 -0.24; O 0.93 -2.79 -0.57; Sb -0.64 -2.44 -1.64; O -1.37 -0.97 -2.67; In 0.39 1.87 2.55; O -3.17 0.69 -0.49; O 0.98 0.53 -3.15; O -0.27 3.21 1.14; O -0.91 2.76 -1.84; Sb 1.02 -3.00 1.43", "imaginary_wavenumber_cm⁻¹": 148}, "end": {"metals_about_the_emptied_site": "In4"}, "end_over_the_start_eV": {"r²SCAN": -0.46, "HSE06": -0.48, "DD-PBE0": -0.48, "HISS": -0.45, "HSE06, relaxed": -0.48}, "barrier_eV": {"r²SCAN": 1.16, "HSE06": 1.06, "DD-PBE0": 1.07, "HISS": 1.08, "HSE06, relaxed": 1.06}, "barrier's_range_across_methods": {"eV": 0.1, "percent_of_their_mean": 10}, "zero-point_change_eV": 0.01, "rates": {"100 °C": {"prefactor_THz": 8.2, "log10_of_the_rate_per_second": {"r²SCAN": -2.7, "HSE06": -1.4, "DD-PBE0": -1.5, "HISS": -1.7, "HSE06, relaxed": -1.3}, "range_in_decades": 1.4}, "250 °C": {"prefactor_THz": 9.1, "log10_of_the_rate_per_second": {"r²SCAN": 1.8, "HSE06": 2.7, "DD-PBE0": 2.7, "HISS": 2.6, "HSE06, relaxed": 2.8}, "range_in_decades": 1.0}, "400 °C": {"prefactor_THz": 9.5, "log10_of_the_rate_per_second": {"r²SCAN": 4.3, "HSE06": 5.0, "DD-PBE0": 5.0, "HISS": 4.9, "HSE06, relaxed": 5.1}, "range_in_decades": 0.8}}}]}, {"charge": "0", "start": {"vacant_O_site_in_the_perfect_film,_which_isn't_the_chosen_one": {"its_metals_(and_how_many_O_each_has)": "In at 2.08 Å (6 O), In at 2.10 Å (6 O), In at 2.10 Å (6 O)", "Bader_charge_e": -1.28, "electron's_potential_energy_over_the_mean_at_O_eV": 0.86}, "trapped_electrons": {"of_the_highest_filled_level": "Sb with 5 O has 15% (and gains 0.77 e), In with 4 O has 13% (and gains 0.40 e)", "closest_of_those_metals": "Sb–In at 2.88 Å, against 3.39 in the perfect film"}}, "search": "20 relaxations at neighbouring places, 29 NEBs and 31 saddles, after pooling with another search in this cell", "ionising": "It can give electrons to the conduction band. In r²SCAN the lowest such way found has its top 0.18 eV over the start. That is only an upper bound, and has no rate, since the band lies well over its true edge at this k-point. That way is lower than any hop that was found at this charge, so in r²SCAN it would probably ionise first.", "hops": [{"hop": "the vacancy moves", "saddles_on_the_way": 3, "film's_change": {"furthest_move": "O by 3.48 Å", "move_over_0.5_Å": "9 O and 4 In", "bonds_broken": "13 In–O and 2 Sb–O", "bonds_made": "9 In–O and 1 Sb–O"}, "saddle": {"its_unstable_mode_moves_most": "O", "moving_O's_metals": "Sb at 1.97 Å (5 O), In at 2.11 Å (5 O), Sb at 2.44 Å (6 O)", "atoms_within_3.5_Å_of_the_moving_O_xyz": "O 0.00 0.00 0.00; Sb -1.79 0.64 -0.53; In 1.62 0.19 -1.33; Sb -0.16 0.05 2.43; O -1.19 2.28 0.37; O 0.83 -2.22 -1.30; O -2.39 -1.11 -1.02; O 1.50 1.06 2.25; In 1.33 -2.74 0.57; O 1.35 -1.65 2.35; O 3.28 -0.01 -0.07; O -0.97 -3.15 0.71; O -3.21 0.78 0.78; In -1.33 -2.86 -1.47", "imaginary_wavenumber_cm⁻¹": 222}, "end": {"trapped_electrons": {"of_the_highest_filled_level": "Sb with 4 O has 26% (and gains 1.05 e)"}, "metals_about_the_emptied_site": "InSb2"}, "end_over_the_start_eV": {"r²SCAN": -0.8, "HSE06": -0.97, "DD-PBE0": -0.98, "HISS": -1.17, "HSE06, relaxed": -0.99}, "barrier_eV": {"r²SCAN": 0.92, "HSE06": 0.99, "DD-PBE0": 1.05, "HISS": 1.33, "HSE06, relaxed": 0.99}, "barrier's_range_across_methods": {"eV": 0.4, "percent_of_their_mean": 38}, "zero-point_change_eV": -0.01, "rates": {"100 °C": {"prefactor_THz": 190.0, "log10_of_the_rate_per_second": {"DD-PBE0": 0.0}}, "250 °C": {"prefactor_THz": 200.0, "log10_of_the_rate_per_second": {"DD-PBE0": 4.1}}, "400 °C": {"prefactor_THz": 200.0, "log10_of_the_rate_per_second": {"DD-PBE0": 6.4}}}, "notes": ["At the saddle, in r²SCAN, HSE06, HISS and relaxed HSE06, the highest filled level lies over the conduction edge or within 0.3 eV of it, so in a larger cell the band may take its electrons.", "At the saddle, the program warns of gap_may_close in relaxed HSE06."]}], "notes": ["The search went on past any minimum in which its electrons stayed on the same two metals, or in the same lone pair of a Sn, Sb or Ge, and counted that as its own site."]}], "note_on_the_runs": "A run of rough relaxations has up to four, with the time of all and the steps of the longest.", "run_times": ["rough r²SCAN relaxations of a search, in our DFT code, 42 runs (159 atoms): 223 to 1,952 s each on 4 vCPUs (AMD EPYC, AMD EPYC 9755, Intel Xeon).", "rough r²SCAN bands, with their saddles and descents, in our DFT code, 193 runs (159 atoms): 162 to 5,081 s each on 4 vCPUs (AMD EPYC, AMD EPYC 9755, Intel Xeon).", "r²SCAN saddle search and single point, in our DFT code, 5 runs (159 atoms): 222 to 786 s each on 8 vCPUs (AMD EPYC, Intel Xeon).", "single points in HSE06, DD-PBE0, HISS, with the search for lower states, in our DFT code, 8 runs (159 atoms): 39 to 174 s each on one H100.", "HSE06 saddle search and single point, in our DFT code, 4 runs (159 atoms): 40 to 110 s each on one H100.", "r²SCAN relaxation and single point, in our DFT code, 4 runs (159 atoms): 249 to 706 s each on 8 vCPUs (Intel Xeon).", "HSE06 relaxation and single point, in our DFT code, 4 runs (159 atoms): 23 to 48 s each on one H100.", "the whole cell's rough r²SCAN force constants, by finite differences, in our DFT code, 8 runs (159 atoms): 168 to 237 s each on one H100.", "a rough r²SCAN saddle and its descents, in our DFT code (159 atoms): 971 s on 4 vCPUs (AMD EPYC 9755).", "single points in r²SCAN, HSE06, DD-PBE0, HISS, with the search for lower states, in our DFT code, 6 runs (159 atoms): 41 to 153 s each on one H100."]}